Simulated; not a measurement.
{"formula": "Pm2NpN4", "space_group": "Pbam", "property": "relaxed structure and formation energy", "method": {"name": "r²SCAN", "program": "Our DFT code, and our DFT code for spin–orbit coupling", "known_error": "On compounds of Pa to Cm in our tests, with or without rVV10, it missed over 50 measured formation enthalpies by 0.07 to 0.08 eV per atom and 147 volumes by 2.2% on average."}, "notes": ["A learned potential took the relaxation's first steps, and DFT finished it. No distortion of lower symmetry was looked for, except any that an order of spins or orbitals brings, so the crystal may be unstable against one.", "The values with spin–orbit coupling rest on a further run, with no atom moved and the spins started along c. All the others leave it out. With Pa to Cm we haven't tested the coupling's effect on the formation energy against measurement, and it can differ much between functionals and between programs.", "The hull is built from a list of measured and predicted phases of these elements, in the same method. Most of those were relaxed by a learned potential and then loosely by DFT, which in a few left the potential's cell as it was.", "The density takes Pm's mass number as 145.", "A label such as N1 counts that element's sites, in the structure's order.", "The formation energy is relative to double hcp Pm, α-Np and N₂ molecules.", "Our list of phases has no other structure of this formula, so none was compared.", "Pm is calculated as trivalent, with its 4f electrons held in the core, so their moment and levels are left out. Its PAW file is pslibrary's, regenerated with an added f projector that was set by agreement with VASP.", "A partly filled 5f shell has several states in r²SCAN, and a calculation can end in one that is up to 0.1 eV per atom above the lowest, with another gap and another ranking of the magnetic orders.", "The moments on neptunium are the spins alone, without the orbital moment, which opposes the spin and is usually as large or larger. The real moments on neptunium, and their order, may be quite different, or they may vanish.", "With spin–orbit coupling a gap in r²SCAN is usually too narrow, so it needn't be nearer the real one than the gap without.", "r²SCAN can choose the wrong magnetic order, or give one to a crystal that really has none."], "structure": {"cell": {"a": 5.973, "b": 9.836, "c": 3.579}, "sites": [["Pm", "4g", 0.0694, 0.322, 0], ["Np", "2b", 0, 0, 0.5], ["N", "4g", 0.224, 0.0479, 0], ["N", "4h", 0.1346, 0.8123, 0.5]], "relaxed_in": "r²SCAN", "before_relaxation": {"source": "a calculated one from the Alexandria database", "space_group": "Pbam", "cell": {"a": 5.976, "b": 9.893, "c": 3.577}, "sites": [["Pm", "4g", 0.0679, 0.3224, 0], ["Np", "2b", 0, 0, 0.5], ["N", "4g", 0.2225, 0.0471, 0], ["N", "4h", 0.1361, 0.8116, 0.5]]}}, "values": {"formation_energy_eV_per_atom": -1.635, "energy_above_hull_meV_per_atom": 0, "band_gap_eV": 1.02, "gap_is_direct": false, "least_direct_gap_eV": 1.16, "density_g_per_cm3": 9.21, "volume_Å3_per_atom": 15.02, "magnetic_order_without_4f_moments": "antiferromagnetic", "kind_of_order_is_decided_in_this_method": true, "net_moment_without_4f_moments_μB_per_formula_unit": 0.0, "formation_energy_with_spin_orbit_eV_per_atom": -1.669, "band_gap_with_spin_orbit_eV": 0.8, "dimensions_of_bonding": 3, "is_polar": false, "nearest_neighbours_Å": {"Np–N": 2.01, "Pm–N": 2.43}, "neighbours": {"Pm": "7 N (6 at 2.43 to 2.54 and 1 at 2.85 Å), 5 Pm (2 at 3.31, 2 at 3.58 and 1 at 3.60 Å) and 4 Np (2 at 3.59 and 2 at 3.66 Å)", "Np": "6 N (2 at 2.01 and 4 at 2.28 Å, the nearest two 180° apart), 2 Np at 3.58 Å and 8 Pm (4 at 3.59 and 4 at 3.66 Å) [NpN₆ octahedron, uneven bonds, angles 77 to 103°]", "N1": "2 Np at 2.28 Å and 3 Pm (1 at 2.43, 1 at 2.54 and 1 at 2.85 Å)", "N2": "1 Np at 2.01 Å and 4 Pm (2 at 2.52 and 2 at 2.54 Å)"}, "lowest_mixture_of_other_formulas": [{"formula": "PmN", "space_group": "Fm-3m", "share_of_atoms": 0.571, "formation_energy_eV_per_atom": -1.671, "structure_is_from": "the Materials Project"}, {"formula": "Np16N25", "space_group": "R3", "share_of_atoms": 0.366, "formation_energy_eV_per_atom": -1.52, "structure_is_by_analogy": true}, {"formula": "N2", "space_group": "Pa-3", "share_of_atoms": 0.062, "formation_energy_eV_per_atom": -0.016, "structure_is_from": "the Materials Project"}], "energy_above_that_mixture_meV_per_atom": -123}, "notes_on_the_results": {"notes": ["Through its 7 N, Pm shares faces with 2 Pm, edges with 3 Pm and 4 Np, and corners with 6 Pm and 2 Np. Through its 6 N, Np shares edges with 8 Pm and 2 Np, and corners with 4 Pm.", "The relaxed crystal is itself among the listed phases, one from Alexandria.", "Formation energies here have false steps from one lanthanide to the next. The energy above the hull mostly cancels these steps. These calculations overstate the lanthanides' contraction. In our r²SCAN tests against measured cells, insulators' volumes were typically 2% too large with Pr or Nd and 1 to 2% too small with Dy to Tm, against 0.5% too large with Y, La or Lu.", "Promethium and neptunium have no stable isotopes, so this crystal is radioactive.", "Its gap is called direct or indirect in the zone of the magnetic cell, which is twice as large as the crystal's primitive cell and folds its bands. r²SCAN puts the filled 5f levels of neptunium too high and the empty ones too low, so the real gap may be much wider than r²SCAN's.", "The earlier builds can't add it with PAW files that hold 4f electrons in the core. The runs started from the ground state's moments, but not from its filling of the f orbitals, and may have ended in another. The two runs' gaps are 0.86 eV with the coupling and 1.08 eV without it, and the gap that is given adds that change to the ground state's own. The run with the coupling was started afresh, and also from the state without it. The starts ended within 0.1 meV per atom of each other, and the first is given."]}, "run_times": {"relaxation_and_ground_state": ["The learned potential PET-OMat, first guess at the structure, which DFT may not use (14 atoms): 13 s on 4 vCPUs (Intel Xeon).", "Our DFT code, r²SCAN single point, 5 runs (14 atoms): from 27 s (120 k-points, light settings) to 55 s (96 k-points, spin-polarised, light settings) on 4 vCPUs (Intel Xeon), summing to 3.5 min.", "Our DFT code, r²SCAN single point, 18 runs (spin-polarised): from 7 s (14 atoms, 120 k-points, light settings) to 2.9 min (28 atoms, 48 k-points, light settings) on 16 vCPUs, summing to 11 min.", "Our DFT code, r²SCAN relaxation (14 atoms, 120 k-points, spin-polarised, 7 steps): 87 s on 16 vCPUs (Intel Xeon).", "Our DFT code, r²SCAN single point with band energies, 2 runs (28 atoms, 90 k-points, spin-polarised): 44 s (bands at 25 k-points) and 68 s (bands at 59 k-points) on 16 vCPUs (Intel Xeon).", "Our DFT code, r²SCAN single point with band energies (28 atoms, 18 k-points, bands at 13 k-points, spin-polarised): 45 s on 16 vCPUs (Intel Xeon).", "Our DFT code, r²SCAN+SOC single point with band energies, 2 runs (28 atoms, 18 k-points, bands at 13 k-points, with a search for the band edges over many further k-points): 2.2 min and 2.8 min (after an SCF without the coupling) on 16 vCPUs (Intel Xeon).", "Together these used 5.7 vCPU-hours."]}}